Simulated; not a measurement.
{"material": "amorphous SiO₂/largely crystalline HfO₂ with an oxide layer of 75% Ta and 25% Y", "family": "dipole layers between amorphous silica and largely crystalline hafnia", "design": {"dopant": "Ta", "codopant": "Y", "share": 25}, "added_cations_1e14_per_cm2": {"Ta": 5.44, "Y": 1.81}, "method": "Learned potentials made this structure. NEP89 quenched the two films, and PET-MAD relaxed them, and then, with every mass set to 25 u, melted the middle of the stack at 5000 K, held it at 3200 K for 4.5 ps, cooled it to 1400 K in 9 ps and then to 100 K, and relaxed it. r²SCAN at 500 eV (PAW, Γ point, dipole correction) then relaxed it for up to 12 steps, towards 0.12 eV/Å. Atoms tagged 0 stayed where the potentials put them, and those tagged 2 moved as one body. The undoped stacks' and crystalline oxides' values were calculated beforehand in the DFT code, with the same PAW files. A threshold shift is the vacuum step of a blank, which is the same stack with a layer of HfO₂, less this stack's.", "check_against_measurements": "This method missed its check: for six elements, differences between mean shifts were 0.32 V off, where 0.25 was allowed and predicting no change gives 0.44. That supports a large change's direction, and not its size. The other quantities are unchecked. Measured with Y alone, in other stacks: −0.14 V for 0.1 nm of its oxide, and −0.22 V for 0.7 nm (Zheng et al., IEEE Transactions on Electron Devices, 2022).", "limits": "There is no silicon channel, gate metal or fixed charge, and the layer was put at the interface by hand. The potentials have no explicit long-range electrostatics. PET-MAD's energies favour large dipoles more than r²SCAN's do, so it probably exaggerates differences between layers. The slab's free faces can set its gap. The melt's height is fixed by an assumed volume for each oxide, which the added thickness mostly repeats.", "note": "This is one small glass. Its step scatters from glass to glass by 0.6 to 1.2 V, depending on the layer, so only the mean of many is a prediction. A state's shares are as the DFT code divides it among the atoms, and another division would give other shares.", "zero_of_the_shifts": "The blank only adds HfO₂ to HfO₂, which should shift nothing, yet its vacuum step lies 0.26 ± 0.05 V from that of the stack with no layer, for an unknown cause. So the zero of these shifts is unsure by about that much, and those from the blank were mostly more negative than the measured ones. This layer's mean shift is negative from the blank and positive from the stack with no layer, so the calculation doesn't show which way it moves a threshold.", "threshold_shift_of_all_cells_V": {"mean": -0.207, "standard_error": 0.069, "cells": 126, "mean_from_the_stack_with_no_layer": 0.056}, "r2SCAN": {"vacuum_step_hafnia_less_silica_eV": 0.811, "slab_gap_eV": 3.104, "highest_filled_state_shares": {"O": 0.95, "Si": 0.0, "Hf": 0.05, "Ta": 0.0, "Y": 0.0}, "lowest_empty_state_shares": {"O": 0.68, "Si": 0.31, "Hf": 0.0, "Ta": 0.0, "Y": 0.0}, "threshold_shift_V": -1.787, "largest_force_left_eV_per_angstrom": 0.092, "dopants": {"Ta": {"effective_coordination_number": 4.97, "oxygen_bond_angstrom": 1.928, "share_of_its_oxygens_on_Si": 0.04, "share_of_its_oxygens_on_Hf": 0.73}, "Y": {"effective_coordination_number": 5.8, "oxygen_bond_angstrom": 2.284, "share_of_its_oxygens_on_Si": 0.2, "share_of_its_oxygens_on_Hf": 0.7}}, "Si_O_Si_bridges": 44, "oxygens_on_one_Si": 7, "O_O_bonds": 0}, "structure_from_the_learned_potentials": {"cell_angstrom": [10.5, 10.5, 30.0], "elements": "O O O O O O Si O Si Si Si O O O O O Si Si Si O O O O O O Si Si Si O O O Si O O O O Si O O O O Si O O O O Si Si O O Si Si O O Si O O O O O Si Si Si Si O O O Si O O O Si O O Hf O O Hf O Hf O O O Hf O Hf O O O O Hf O Hf Hf Hf Hf O O O O O O Hf O O O Hf O Hf O O O O Hf O O Hf Hf O O O Hf O O Hf O Hf O O O Hf Hf O O O Hf Hf O O O O Hf O O O Ta O O O O O O O O O O O Ta Y Y Ta O Ta O O Ta O O Ta O", "tags": "10111001101101000101001001100010000101111001000010001111001111100101010121112212222122111221211121121122211112112222121221122112211122122111222111111111111111111111111111", "positions_angstrom": [[8.313, 2.476, 10.415], [5.072, 6.774, 6.647], [5.701, 5.984, 9.993], [7.015, 6.487, 13.67], [1.933, 8.579, 11.656], [7.881, 7.636, 6.31], [1.552, 8.604, 6.652], [7.531, 7.388, 11.083], [4.217, 5.384, 9.94], [4.148, 9.952, 6.485], [8.965, 9.978, 13.39], [5.178, 8.495, 10.712], [2.979, 3.093, 6.554], [3.726, 2.3, 12.592], [3.766, 5.393, 8.377], [9.77, 1.144, 8.742], [4.413, 2.364, 6.786], [7.487, 7.682, 12.695], [8.202, 1.289, 9.145], [4.342, 3.915, 10.626], [1.189, 4.68, 8.136], [5.832, 3.13, 6.478], [0.126, 2.726, 11.652], [2.469, 7.542, 7.517], [9.342, 5.638, 5.589], [1.851, 6.975, 11.29], [3.525, 0.838, 11.97], [9.357, 4.074, 6.035], [6.7, 7.83, 8.501], [0.802, 9.751, 7.516], [0.922, 6.763, 9.991], [0.252, 5.694, 8.997], [4.373, 0.968, 5.937], [9.897, 6.681, 7.996], [2.63, 5.498, 6.054], [8.578, 4.253, 12.35], [3.447, 0.871, 8.939], [1.128, 6.975, 16.08], [0.434, 9.953, 10.147], [6.127, 2.31, 11.855], [1.231, 6.334, 12.607], [7.42, 2.819, 6.758], [1.883, 1.278, 8.756], [8.842, 10.094, 19.385], [0.444, 3.66, 5.947], [4.423, 2.023, 8.374], [1.805, 4.212, 6.679], [0.62, 0.262, 8.755], [8.775, 10.253, 14.924], [3.784, 10.035, 8.077], [9.432, 7.019, 6.456], [6.34, 7.835, 6.924], [4.219, 10.133, 12.736], [9.844, 4.697, 9.948], [6.288, 7.484, 10.04], [1.909, 0.735, 11.956], [8.34, 2.939, 5.349], [7.462, 1.465, 7.691], [6.446, 8.919, 12.931], [3.946, 0.677, 10.437], [4.857, 3.34, 12.058], [9.435, 3.702, 11.15], [4.951, 8.75, 12.33], [3.541, 6.37, 7.102], [8.438, 3.956, 7.433], [7.264, 0.401, 10.123], [2.795, 9.296, 5.78], [7.358, 1.417, 11.434], [5.598, 9.187, 6.36], [8.888, 8.399, 13.04], [0.24, 7.899, 5.913], [1.019, 9.9, 11.638], [7.858, 3.077, 22.632], [1.139, 10.125, 19.867], [1.204, 5.727, 14.45], [1.441, 3.806, 14.005], [7.857, 10.078, 22.633], [4.019, 1.323, 23.13], [0.965, 2.781, 19.455], [1.354, 6.572, 24.225], [7.901, 1.325, 24.59], [10.386, 6.574, 22.831], [10.385, 3.074, 22.833], [7.198, 10.034, 20.54], [2.648, 4.823, 24.601], [1.354, 3.072, 24.225], [8.154, 5.469, 16.832], [2.195, 2.777, 16.829], [9.303, 1.563, 21.013], [7.901, 4.824, 24.588], [6.608, 3.072, 24.219], [3.132, 5.96, 15.166], [9.271, 4.823, 23.117], [3.266, 10.103, 20.144], [4.91, 6.076, 14.312], [5.259, 0.849, 17.805], [0.208, 1.322, 24.646], [9.065, 8.127, 21.072], [2.513, 9.452, 16.093], [5.462, 1.322, 24.651], [9.092, 6.792, 18.894], [1.154, 6.994, 20.244], [1.354, 10.072, 24.226], [0.207, 4.824, 24.647], [2.608, 6.576, 22.644], [0.165, 4.99, 17.464], [2.968, 7.661, 16.661], [4.032, 4.807, 20.975], [4.954, 3.064, 20.476], [10.384, 10.072, 22.834], [10.43, 1.087, 17.25], [3.865, 1.376, 20.948], [5.132, 10.072, 22.838], [6.608, 6.571, 24.219], [2.649, 1.326, 24.602], [5.461, 8.321, 24.65], [8.724, 1.251, 16.194], [9.271, 1.323, 23.118], [7.67, 2.924, 15.87], [2.606, 3.077, 22.642], [7.859, 6.576, 22.632], [3.02, 6.595, 20.242], [4.321, 1.062, 15.991], [2.649, 8.325, 24.599], [4.02, 8.322, 23.128], [6.388, 6.459, 18.583], [7.738, 6.604, 20.394], [5.461, 4.822, 24.65], [7.9, 8.324, 24.587], [6.647, 4.283, 20.068], [10.405, 8.368, 19.61], [10.323, 1.075, 19.251], [0.207, 8.321, 24.647], [5.132, 3.072, 22.838], [5.991, 5.216, 15.852], [6.608, 10.071, 24.22], [9.272, 8.322, 23.117], [8.162, 7.893, 16.447], [3.764, 8.354, 21.014], [3.19, 7.879, 18.575], [5.133, 6.572, 22.836], [4.019, 4.822, 23.129], [2.606, 10.078, 22.643], [5.09, 2.718, 18.47], [5.025, 7.601, 16.044], [6.66, 6.852, 16.821], [1.761, 1.104, 14.613], [0.014, 8.371, 17.65], [8.092, 0.631, 12.583], [10.468, 10.279, 12.815], [7.114, 0.705, 17.249], [5.363, 10.197, 19.439], [5.143, 4.448, 13.155], [4.283, 7.498, 13.056], [8.976, 4.791, 20.989], [3.24, 6.287, 10.848], [6.593, 8.194, 20.621], [1.533, 3.944, 18.121], [8.092, 4.575, 14.483], [6.928, 3.861, 17.664], [9.776, 6.761, 16.93], [2.817, 5.163, 18.642], [2.543, 0.84, 16.353], [6.638, 1.749, 20.692], [9.775, 5.865, 14.953], [0.732, 2.212, 13.479], [8.608, 2.743, 18.757], [9.701, 2.294, 14.438], [8.16, 3.097, 20.566], [3.141, 0.474, 18.239]]}, "structure_after_r2SCAN": {"cell_angstrom": [10.5, 10.5, 30.0], "elements": "O O O O O O Si O Si Si Si O O O O O Si Si Si O O O O O O Si Si Si O O O Si O O O O Si O O O O Si O O O O Si Si O O Si Si O O Si O O O O O Si Si Si Si O O O Si O O O Si O O Hf O O Hf O Hf O O O Hf O Hf O O O O Hf O Hf Hf Hf Hf O O O O O O Hf O O O Hf O Hf O O O O Hf O O Hf Hf O O O Hf O O Hf O Hf O O O Hf Hf O O O Hf Hf O O O O Hf O O O Ta O O O O O O O O O O O Ta Y Y Ta O Ta O O Ta O O Ta O", "tags": "10111001101101000101001001100010000101111001000010001111001111100101010121112212222122111221211121121122211112112222121221122112211122122111222111111111111111111111111111", "positions_angstrom": [[8.35, 2.455, 10.402], [5.072, 6.774, 6.647], [5.742, 5.95, 9.967], [7.21, 6.432, 13.63], [1.911, 8.524, 11.696], [7.881, 7.636, 6.31], [1.552, 8.604, 6.652], [7.613, 7.338, 11.038], [4.244, 5.379, 9.935], [4.148, 9.952, 6.485], [9.013, 9.98, 13.372], [5.257, 8.468, 10.72], [2.979, 3.093, 6.554], [3.775, 2.256, 12.57], [3.766, 5.393, 8.377], [9.77, 1.144, 8.742], [4.413, 2.364, 6.786], [7.625, 7.638, 12.654], [8.202, 1.289, 9.145], [4.318, 3.903, 10.603], [1.189, 4.68, 8.136], [5.832, 3.13, 6.478], [0.22, 2.677, 11.62], [2.469, 7.542, 7.517], [9.342, 5.638, 5.589], [1.878, 6.934, 11.285], [3.601, 0.785, 11.961], [9.357, 4.074, 6.035], [6.7, 7.83, 8.501], [0.802, 9.751, 7.516], [0.94, 6.752, 9.982], [0.252, 5.694, 8.997], [4.373, 0.968, 5.937], [9.897, 6.681, 7.996], [2.63, 5.498, 6.054], [8.639, 4.154, 12.348], [3.447, 0.871, 8.939], [1.363, 6.809, 16.056], [0.475, 9.93, 10.132], [6.134, 2.276, 11.765], [1.33, 6.19, 12.57], [7.42, 2.819, 6.758], [1.883, 1.278, 8.756], [9.086, 9.948, 19.344], [0.444, 3.66, 5.947], [4.423, 2.023, 8.374], [1.805, 4.212, 6.679], [0.62, 0.262, 8.755], [8.833, 10.191, 14.909], [3.784, 10.035, 8.077], [9.432, 7.019, 6.456], [6.34, 7.835, 6.924], [4.331, 10.098, 12.715], [9.876, 4.674, 9.946], [6.339, 7.446, 10.043], [1.99, 0.664, 11.93], [8.34, 2.939, 5.349], [7.462, 1.465, 7.691], [6.571, 8.865, 12.913], [3.986, 0.645, 10.414], [4.882, 3.311, 12.015], [9.523, 3.65, 11.153], [5.063, 8.705, 12.346], [3.541, 6.37, 7.102], [8.438, 3.956, 7.433], [7.298, 0.376, 10.119], [2.795, 9.296, 5.78], [7.394, 1.403, 11.427], [5.598, 9.187, 6.36], [9.011, 8.414, 12.932], [0.24, 7.899, 5.913], [1.046, 9.87, 11.632], [8.155, 2.945, 22.564], [1.388, 9.96, 19.816], [1.409, 5.594, 14.425], [1.599, 3.681, 13.977], [8.154, 9.946, 22.564], [4.316, 1.191, 23.061], [1.185, 2.624, 19.408], [1.651, 6.44, 24.156], [8.198, 1.193, 24.521], [10.683, 6.442, 22.762], [10.682, 2.942, 22.764], [7.433, 9.935, 20.488], [2.946, 4.691, 24.532], [1.651, 2.94, 24.157], [8.359, 5.362, 16.757], [2.43, 2.631, 16.771], [9.583, 1.431, 20.945], [8.198, 4.693, 24.519], [6.905, 2.94, 24.151], [3.347, 5.808, 15.114], [9.568, 4.691, 23.048], [3.515, 9.975, 20.132], [5.109, 6.011, 14.292], [5.448, 0.71, 17.759], [0.505, 1.191, 24.577], [9.376, 7.954, 21.005], [2.712, 9.303, 16.029], [5.759, 1.19, 24.582], [9.362, 6.636, 18.825], [1.427, 6.842, 20.155], [1.651, 9.94, 24.157], [0.504, 4.692, 24.578], [2.905, 6.444, 22.575], [0.375, 4.828, 17.386], [3.2, 7.525, 16.595], [4.336, 4.689, 20.91], [5.214, 2.93, 20.44], [10.681, 9.94, 22.765], [10.649, 0.944, 17.2], [4.132, 1.248, 20.889], [5.429, 9.941, 22.769], [6.905, 6.44, 24.15], [2.946, 1.194, 24.533], [5.758, 8.19, 24.582], [8.888, 1.154, 16.236], [9.568, 1.191, 23.049], [7.845, 2.817, 15.885], [2.903, 2.945, 22.574], [8.156, 6.444, 22.564], [3.289, 6.443, 20.197], [4.521, 0.905, 15.925], [2.946, 8.193, 24.53], [4.318, 8.19, 23.059], [6.634, 6.322, 18.532], [8.024, 6.488, 20.372], [5.758, 4.69, 24.582], [8.197, 8.192, 24.518], [6.908, 4.133, 20.005], [10.685, 8.216, 19.539], [10.581, 0.903, 19.206], [0.504, 8.189, 24.579], [5.429, 2.94, 22.769], [6.211, 5.122, 15.779], [6.905, 9.939, 24.151], [9.569, 8.19, 23.048], [8.4, 7.779, 16.398], [4.018, 8.217, 20.935], [3.468, 7.67, 18.485], [5.43, 6.44, 22.767], [4.316, 4.69, 23.06], [2.903, 9.947, 22.574], [5.331, 2.574, 18.428], [5.258, 7.497, 15.969], [6.898, 6.748, 16.777], [1.91, 0.981, 14.57], [0.254, 8.256, 17.572], [8.11, 0.633, 12.59], [10.501, 10.344, 12.778], [7.309, 0.526, 17.253], [5.576, 10.059, 19.39], [5.236, 4.423, 13.072], [4.406, 7.449, 13.061], [9.242, 4.654, 20.908], [3.295, 6.34, 10.8], [6.888, 8.08, 20.575], [1.742, 3.778, 18.068], [8.276, 4.474, 14.515], [7.117, 3.786, 17.675], [10.014, 6.63, 16.894], [3.027, 4.964, 18.622], [2.749, 0.689, 16.309], [6.904, 1.611, 20.641], [9.99, 5.75, 14.906], [0.867, 2.091, 13.458], [8.82, 2.59, 18.671], [9.855, 2.185, 14.432], [8.434, 2.956, 20.502], [3.339, 0.326, 18.187]]}, "run_times": ["melt and quench of 2 cells with the learned potential PET-MAD, 64 runs (170 atoms): 2,291 to 6,774 s each on 4 vCPUs (AMD EPYC, Intel Xeon).", "r²SCAN relaxation, 128 runs (170 atoms): 118 to 1,296 s each on 16 vCPUs (AMD EPYC, Intel Xeon).", "HSE06 single point, 4 runs (170 atoms): 442 to 1,157 s each on 16 vCPUs (AMD EPYC)."]}